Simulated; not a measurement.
{"material": "amorphous SrO on Ge", "family": "amorphous insulators on silicon, germanium and other cubic channels", "design": {"channel": "Ge", "host": "Sr", "guest": null, "share": 0.2, "nitrogen": 0}, "what": "one periodic stack of amorphous SrO and Ge(001), with two interfaces", "formula": "Sr61Ge88O77", "method": "A stack is periodic, with two abrupt interfaces on Ge(001), and has no native oxide, interlayer, hydrogen or fixed charge. The insulator has just enough extra anions to take the electrons of the faces' cut bonds. The insulator was melted and quenched between the faces by the learned potential PET-MAD, with every mass set to 25 u, under restraints that keep the channel whole, its back bonds free of anions, the anions apart and the film unpolarised. Then r²SCAN relaxed it for up to about eight steps at one k-point, with the channel's inner planes held, and lined up the two sides by the potentials at their atoms. The insulator's edges are medians over 6 cells of the glass alone, which PET-MAD quenched and r²SCAN relaxed. They are from PBE0 with 1/ε∞ of exact exchange, in one snapshot of PET-MAD's zero-point and 300 K vibrations. The channel's edges are HSE06's at r²SCAN's lattice, with the valence edge raised as spin–orbit coupling raises r²SCAN's. The code is our DFT code, but for the channel's lattice and spin–orbit shift and the glass's ε∞, which are VASP's.", "check_against_measurements": {"summary": "This method failed its check, against internal photoemission from one group on 12 channels and photoemission from seven groups on silicon. Between channels, a change in the insulator's conduction edge over the channel's valence edge was 0.68 eV off (root mean square), where 0.5 was allowed and predicting no change gives 0.70. A change of insulator was 0.69 eV off for electrons, against 0.64, and 0.87 for holes, against 0.92. Without silica, both were about twice as far off as predicting no change. Against internal photoemission, the conduction edges of insulators other than silica lay 0.5 eV too low on silicon, on average, and 0.5 eV too high on germanium. Barriers for holes were 0.7 eV too high on average, and Al₂O₃'s and HfO₂'s on silicon 0.9 to 2.3 eV too high. Nine of the alloy channels weren't compared, SiGe among them. The channel's gap, which the barrier for electrons subtracts, is unchecked, as are the density, the permittivity and the bonds.", "properties": {}}, "caveats": ["The potential feels no long-range field, and it sets where the ions near the interface end up, and so the interface's dipole. Melting eight pairs again in r²SCAN moved their mean barriers by up to 0.7 eV, and the standard errors leave that out.", "A stack has a gap if r²SCAN gives it over 0.3 eV at its one k-point. The others are averaged in, and the mean is unsound if they are the majority.", "By our own rule, a cell is partly crystallised if its cations' strongest Bragg peak is over half a perfect crystal's. Glassy ones have 0.15 to 0.4 of it, and some lie between.", "The hybrid's gaps of these glasses can miss those of real films by about 2 eV either way. Silica's is 9.9 eV against a measured 8.9 (Afanas'ev and Stesmans, 2000)."], "this_stack": {"electron_barrier_ev": 1.464, "hole_barrier_ev": 2.043, "r2scan_gap_at_one_k_point_ev": 0.804}, "mean_of_all_stacks": {"electron_barrier_ev": 1.593, "hole_barrier_ev": 1.914, "percent_with_a_gap": 100.0}, "partly_crystallised": false, "strongest_bragg_peak_of_the_cations": 0.451, "mean_atom_of_the_channel_faces": {"bonds_to_insulator_anions": 2.062, "bonds_to_insulator_cations": 0.0, "bonds_along_the_face": 0.0, "share_with_under_four_bonds": 0.0}, "largest_force_left_ev_angstrom": 0.147, "quench_ps": 13.8, "structure_from_learned_potential": {"lattice_angstrom": [[11.361, 0.0, 0.0], [0.0, 11.361, 0.0], [0.0, 0.0, 37.561]], "sites_fractional": [["Ge", 0.0154, 0.011, 0.3813], ["Ge", 0.2348, 0.2284, 0.3803], ["Ge", 0.987, 0.4849, 0.3773], ["Ge", 0.262, 0.7669, 0.3859], ["Ge", 0.4768, 0.9749, 0.3824], ["Ge", 0.7695, 0.2617, 0.3762], ["Ge", 0.5127, 0.5177, 0.3805], ["Ge", 0.7318, 0.7333, 0.3736], ["Ge", 0.1284, 0.3711, 0.3418], ["Ge", 0.3741, 0.1179, 0.3427], ["Ge", 0.1281, 0.8723, 0.3437], ["Ge", 0.3689, 0.6281, 0.3443], ["Ge", 0.6209, 0.3742, 0.3418], ["Ge", 0.8787, 0.1187, 0.3408], ["Ge", 0.6161, 0.8763, 0.3405], ["Ge", 0.8773, 0.6232, 0.3391], ["Ge", 0.0007, 0.2487, 0.3031], ["Ge", 0.2481, 0.9978, 0.3037], ["Ge", 0.003, 0.7523, 0.3037], ["Ge", 0.2508, 0.5008, 0.3046], ["Ge", 0.4976, 0.2471, 0.3043], ["Ge", 0.7478, 0.9985, 0.3035], ["Ge", 0.4945, 0.7474, 0.3034], ["Ge", 0.7477, 0.4973, 0.3028], ["Ge", 0.125, 0.125, 0.2647], ["Ge", 0.375, 0.375, 0.2647], ["Ge", 0.125, 0.625, 0.2647], ["Ge", 0.375, 0.875, 0.2647], ["Ge", 0.625, 0.125, 0.2647], ["Ge", 0.875, 0.375, 0.2647], ["Ge", 0.625, 0.625, 0.2647], ["Ge", 0.875, 0.875, 0.2647], ["Ge", 0.0, 0.0, 0.2268], ["Ge", 0.25, 0.25, 0.2268], ["Ge", 0.0, 0.5, 0.2268], ["Ge", 0.25, 0.75, 0.2268], ["Ge", 0.5, 0.0, 0.2268], ["Ge", 0.75, 0.25, 0.2268], ["Ge", 0.5, 0.5, 0.2268], ["Ge", 0.75, 0.75, 0.2268], ["Ge", 0.125, 0.375, 0.189], ["Ge", 0.375, 0.125, 0.189], ["Ge", 0.125, 0.875, 0.189], ["Ge", 0.375, 0.625, 0.189], ["Ge", 0.625, 0.375, 0.189], ["Ge", 0.875, 0.125, 0.189], ["Ge", 0.625, 0.875, 0.189], ["Ge", 0.875, 0.625, 0.189], ["Ge", 0.0, 0.25, 0.1512], ["Ge", 0.25, 0.0, 0.1512], ["Ge", 0.0, 0.75, 0.1512], ["Ge", 0.25, 0.5, 0.1512], ["Ge", 0.5, 0.25, 0.1512], ["Ge", 0.75, 0.0, 0.1512], ["Ge", 0.5, 0.75, 0.1512], ["Ge", 0.75, 0.5, 0.1512], ["Ge", 0.125, 0.125, 0.1134], ["Ge", 0.375, 0.375, 0.1134], ["Ge", 0.125, 0.625, 0.1134], ["Ge", 0.375, 0.875, 0.1134], ["Ge", 0.625, 0.125, 0.1134], ["Ge", 0.875, 0.375, 0.1134], ["Ge", 0.625, 0.625, 0.1134], ["Ge", 0.875, 0.875, 0.1134], ["Ge", 0.9942, 0.005, 0.0742], ["Ge", 0.2415, 0.2578, 0.0733], ["Ge", 0.9982, 0.4999, 0.0733], ["Ge", 0.2516, 0.7518, 0.0756], ["Ge", 0.4995, 0.0034, 0.0765], ["Ge", 0.7557, 0.2488, 0.0741], ["Ge", 0.4995, 0.5043, 0.0739], ["Ge", 0.7513, 0.7502, 0.0739], ["Ge", 0.1117, 0.3758, 0.0304], ["Ge", 0.3826, 0.1391, 0.0397], ["Ge", 0.1304, 0.8811, 0.0388], ["Ge", 0.3778, 0.6365, 0.0357], ["Ge", 0.6369, 0.3877, 0.0375], ["Ge", 0.8929, 0.1444, 0.0328], ["Ge", 0.623, 0.88, 0.0385], ["Ge", 0.8844, 0.6337, 0.0345], ["Ge", 0.9917, 0.3263, 0.9718], ["Ge", 0.272, 0.0013, 0.0043], ["Ge", 0.0339, 0.7413, 0.9974], ["Ge", 0.2357, 0.5271, 0.9993], ["Ge", 0.5256, 0.2468, 0.0018], ["Ge", 0.7379, 0.0189, 0.0034], ["Ge", 0.4831, 0.7889, 0.997], ["Ge", 0.7639, 0.5072, 0.996], ["Sr", 0.7056, 0.9218, 0.6899], ["O", 0.6314, 0.7542, 0.6482], ["Sr", 0.556, 0.0816, 0.757], ["O", 0.8062, 0.2872, 0.5725], ["O", 0.4245, 0.5631, 0.8837], ["O", 0.1082, 0.1388, 0.5826], ["Sr", 0.3241, 0.5374, 0.5646], ["Sr", 0.9727, 0.7267, 0.7178], ["O", 0.9362, 0.2524, 0.6541], ["Sr", 0.5755, 0.9404, 0.6026], ["O", 0.3867, 0.9513, 0.8871], ["O", 0.2392, 0.7592, 0.7881], ["O", 0.0184, 0.5219, 0.4219], ["O", 0.3761, 0.8676, 0.4006], ["Sr", 0.591, 0.5921, 0.8447], ["Sr", 0.3254, 0.4225, 0.8411], ["O", 0.2104, 0.0713, 0.967], ["O", 0.1249, 0.1205, 0.3939], ["O", 0.9287, 0.2177, 0.8347], ["O", 0.7117, 0.5673, 0.9562], ["Sr", 0.1335, 0.2772, 0.6321], ["O", 0.8113, 0.7961, 0.8695], ["Sr", 0.8963, 0.105, 0.7785], ["Sr", 0.8588, 0.766, 0.6245], ["Sr", 0.8702, 0.4395, 0.6162], ["Sr", 0.5414, 0.9891, 0.843], ["Sr", 0.5354, 0.9849, 0.9324], ["O", 0.9357, 0.2164, 0.942], ["O", 0.2732, 0.3832, 0.7785], ["O", 0.7375, 0.2194, 0.4201], ["O", 0.6589, 0.4194, 0.8136], ["O", 0.6617, 0.8649, 0.4864], ["O", 0.2004, 0.06, 0.6966], ["Sr", 0.0519, 0.2759, 0.8848], ["O", 0.3552, 0.9213, 0.6302], ["O", 0.3727, 0.5799, 0.6289], ["Sr", 0.8014, 0.7894, 0.53], ["O", 0.1178, 0.4708, 0.8534], ["O", 0.9684, 0.9141, 0.8036], ["Sr", 0.8014, 0.5217, 0.7759], ["Sr", 0.7672, 0.8391, 0.8042], ["O", 0.8734, 0.3775, 0.3868], ["Sr", 0.9103, 0.989, 0.8623], ["O", 0.7701, 0.9718, 0.9591], ["O", 0.0434, 0.2967, 0.4774], ["O", 0.2615, 0.7216, 0.5403], ["Sr", 0.8919, 0.104, 0.5959], ["O", 0.0031, 0.7712, 0.5015], ["Sr", 0.0729, 0.3125, 0.5418], ["O", 0.6162, 0.0913, 0.6458], ["Sr", 0.1478, 0.5892, 0.6463], ["Sr", 0.0651, 0.3748, 0.7978], ["O", 0.4704, 0.0862, 0.5641], ["Sr", 0.5039, 0.4163, 0.7643], ["O", 0.2782, 0.0169, 0.5013], ["Sr", 0.6961, 0.5822, 0.6914], ["O", 0.2665, 0.2558, 0.8795], ["Sr", 0.6078, 0.2498, 0.5977], ["O", 0.0662, 0.7571, 0.611], ["Sr", 0.2418, 0.2474, 0.7309], ["O", 0.6185, 0.1207, 0.9877], ["Sr", 0.4189, 0.4298, 0.6728], ["O", 0.3748, 0.9005, 0.9814], ["Sr", 0.1433, 0.1209, 0.4604], ["Sr", 0.2491, 0.587, 0.751], ["O", 0.7847, 0.9206, 0.5817], ["O", 0.4792, 0.914, 0.7196], ["Sr", 0.7447, 0.9882, 0.4383], ["O", 0.474, 0.2446, 0.7155], ["Sr", 0.0653, 0.6649, 0.5561], ["O", 0.8464, 0.3851, 0.9787], ["Sr", 0.4146, 0.0634, 0.6745], ["Sr", 0.415, 0.7485, 0.6693], ["Sr", 0.2177, 0.8844, 0.92], ["O", 0.144, 0.6422, 0.9791], ["O", 0.311, 0.4816, 0.9611], ["Sr", 0.5208, 0.7332, 0.7606], ["Sr", 0.691, 0.2528, 0.6891], ["O", 0.5456, 0.7662, 0.9546], ["Sr", 0.7866, 0.7643, 0.9321], ["O", 0.7662, 0.5441, 0.4809], ["O", 0.504, 0.2978, 0.9576], ["Sr", 0.4997, 0.546, 0.9415], ["O", 0.2486, 0.4038, 0.5187], ["Sr", 0.0659, 0.7234, 0.8236], ["O", 0.0877, 0.393, 0.9413], ["Sr", 0.2695, 0.926, 0.7518], ["Sr", 0.5029, 0.0144, 0.4998], ["Sr", 0.147, 0.8921, 0.6544], ["O", 0.3841, 0.0426, 0.7972], ["O", 0.7758, 0.7845, 0.4157], ["O", 0.6374, 0.4172, 0.644], ["Sr", 0.4091, 0.2685, 0.5305], ["O", 0.4778, 0.4771, 0.4238], ["Sr", 0.5173, 0.2579, 0.4313], ["Sr", 0.2532, 0.0711, 0.8511], ["O", 0.4737, 0.5752, 0.7159], ["Sr", 0.8698, 0.382, 0.4523], ["O", 0.5182, 0.4235, 0.5627], ["O", 0.9881, 0.8064, 0.9575], ["O", 0.1956, 0.7284, 0.4261], ["Sr", 0.6305, 0.6697, 0.455], ["O", 0.7657, 0.0872, 0.7245], ["O", 0.7025, 0.058, 0.806], ["O", 0.2023, 0.3957, 0.6827], ["Sr", 0.199, 0.4364, 0.4577], ["O", 0.567, 0.7937, 0.8211], ["O", 0.1787, 0.7454, 0.8762], ["Sr", 0.973, 0.7328, 0.4402], ["O", 0.7421, 0.7109, 0.7482], ["O", 0.6268, 0.626, 0.39], ["O", 0.7843, 0.6026, 0.5752], ["Sr", 0.7213, 0.228, 0.939], ["Sr", 0.9734, 0.0958, 0.6973], ["O", 0.9721, 0.9686, 0.4244], ["O", 0.7584, 0.4159, 0.7262], ["O", 0.5478, 0.2165, 0.4892], ["Sr", 0.3593, 0.743, 0.8421], ["Sr", 0.2901, 0.2698, 0.9413], ["O", 0.1924, 0.735, 0.6974], ["Sr", 0.9721, 0.406, 0.7074], ["O", 0.2822, 0.2648, 0.4238], ["O", 0.4404, 0.5772, 0.8005], ["O", 0.089, 0.4542, 0.5937], ["Sr", 0.5852, 0.5807, 0.6062], ["O", 0.0298, 0.2377, 0.7458], ["Sr", 0.7201, 0.2373, 0.8401], ["O", 0.6542, 0.1155, 0.8909], ["O", 0.0813, 0.0321, 0.8953], ["Sr", 0.9975, 0.0256, 0.956], ["Sr", 0.1737, 0.5658, 0.9086], ["O", 0.9159, 0.5837, 0.6699], ["O", 0.5391, 0.0364, 0.4204], ["Sr", 0.2718, 0.99, 0.5698], ["Sr", 0.7117, 0.4413, 0.5337], ["O", 0.0135, 0.5532, 0.7621], ["Sr", 0.2147, 0.8181, 0.4886], ["O", 0.9223, 0.8949, 0.6769]]}, "structure_after_r2scan": {"lattice_angstrom": [[11.361, 0.0, 0.0], [0.0, 11.361, 0.0], [0.0, 0.0, 37.561]], "sites_fractional": [["Ge", 0.0154, 0.0104, 0.3812], ["Ge", 0.234, 0.2257, 0.3811], ["Ge", 0.9889, 0.4797, 0.378], ["Ge", 0.2585, 0.7674, 0.3835], ["Ge", 0.4784, 0.9686, 0.3801], ["Ge", 0.7706, 0.26, 0.3745], ["Ge", 0.518, 0.5142, 0.3795], ["Ge", 0.7335, 0.7324, 0.3732], ["Ge", 0.1299, 0.3691, 0.342], ["Ge", 0.3745, 0.1175, 0.3427], ["Ge", 0.1266, 0.874, 0.3425], ["Ge", 0.3695, 0.6244, 0.3448], ["Ge", 0.623, 0.3724, 0.3405], ["Ge", 0.8801, 0.1172, 0.3403], ["Ge", 0.6185, 0.8723, 0.3391], ["Ge", 0.881, 0.6221, 0.3399], ["Ge", 0.0013, 0.2482, 0.3028], ["Ge", 0.2481, 0.999, 0.3031], ["Ge", 0.0024, 0.7518, 0.303], ["Ge", 0.2509, 0.4999, 0.3041], ["Ge", 0.4971, 0.2465, 0.3035], ["Ge", 0.7483, 0.9984, 0.3027], ["Ge", 0.4935, 0.7446, 0.3029], ["Ge", 0.7499, 0.4984, 0.3026], ["Ge", 0.125, 0.125, 0.2647], ["Ge", 0.375, 0.375, 0.2647], ["Ge", 0.125, 0.625, 0.2647], ["Ge", 0.375, 0.875, 0.2647], ["Ge", 0.625, 0.125, 0.2647], ["Ge", 0.875, 0.375, 0.2647], ["Ge", 0.625, 0.625, 0.2647], ["Ge", 0.875, 0.875, 0.2647], ["Ge", 0.0, 0.0, 0.2268], ["Ge", 0.25, 0.25, 0.2268], ["Ge", 0.0, 0.5, 0.2268], ["Ge", 0.25, 0.75, 0.2268], ["Ge", 0.5, 0.0, 0.2268], ["Ge", 0.75, 0.25, 0.2268], ["Ge", 0.5, 0.5, 0.2268], ["Ge", 0.75, 0.75, 0.2268], ["Ge", 0.125, 0.375, 0.189], ["Ge", 0.375, 0.125, 0.189], ["Ge", 0.125, 0.875, 0.189], ["Ge", 0.375, 0.625, 0.189], ["Ge", 0.625, 0.375, 0.189], ["Ge", 0.875, 0.125, 0.189], ["Ge", 0.625, 0.875, 0.189], ["Ge", 0.875, 0.625, 0.189], ["Ge", 0.0, 0.25, 0.1512], ["Ge", 0.25, 0.0, 0.1512], ["Ge", 0.0, 0.75, 0.1512], ["Ge", 0.25, 0.5, 0.1512], ["Ge", 0.5, 0.25, 0.1512], ["Ge", 0.75, 0.0, 0.1512], ["Ge", 0.5, 0.75, 0.1512], ["Ge", 0.75, 0.5, 0.1512], ["Ge", 0.125, 0.125, 0.1134], ["Ge", 0.375, 0.375, 0.1134], ["Ge", 0.125, 0.625, 0.1134], ["Ge", 0.375, 0.875, 0.1134], ["Ge", 0.625, 0.125, 0.1134], ["Ge", 0.875, 0.375, 0.1134], ["Ge", 0.625, 0.625, 0.1134], ["Ge", 0.875, 0.875, 0.1134], ["Ge", 0.9943, 0.0045, 0.0742], ["Ge", 0.242, 0.2564, 0.0738], ["Ge", 0.9992, 0.4985, 0.074], ["Ge", 0.2518, 0.7507, 0.0757], ["Ge", 0.4997, 0.0029, 0.0768], ["Ge", 0.7564, 0.2473, 0.0747], ["Ge", 0.4994, 0.5035, 0.0743], ["Ge", 0.7504, 0.7501, 0.0746], ["Ge", 0.1119, 0.3732, 0.0312], ["Ge", 0.3796, 0.1352, 0.0398], ["Ge", 0.1285, 0.878, 0.0386], ["Ge", 0.3767, 0.6333, 0.0355], ["Ge", 0.6356, 0.3836, 0.0384], ["Ge", 0.8914, 0.1429, 0.0325], ["Ge", 0.6216, 0.8781, 0.0388], ["Ge", 0.8816, 0.6307, 0.0358], ["Ge", 0.9891, 0.3154, 0.9739], ["Ge", 0.2696, 0.9974, 0.004], ["Ge", 0.0297, 0.7361, 0.9981], ["Ge", 0.2337, 0.523, 0.9996], ["Ge", 0.5247, 0.2424, 0.0026], ["Ge", 0.7357, 0.0169, 0.0039], ["Ge", 0.4813, 0.787, 0.9976], ["Ge", 0.7634, 0.5018, 0.9974], ["Sr", 0.7109, 0.912, 0.6886], ["O", 0.6366, 0.7402, 0.6481], ["Sr", 0.557, 0.0723, 0.7561], ["O", 0.8188, 0.2739, 0.5749], ["O", 0.4238, 0.5602, 0.8836], ["O", 0.1081, 0.1154, 0.5891], ["Sr", 0.3153, 0.4939, 0.5655], ["Sr", 0.9819, 0.7164, 0.7167], ["O", 0.9375, 0.2414, 0.6576], ["Sr", 0.5818, 0.9295, 0.6023], ["O", 0.3803, 0.9453, 0.886], ["O", 0.2314, 0.7575, 0.7872], ["O", 0.0208, 0.5111, 0.4228], ["O", 0.3747, 0.8647, 0.3979], ["Sr", 0.5881, 0.5952, 0.8444], ["Sr", 0.3251, 0.4148, 0.8428], ["O", 0.2083, 0.065, 0.9663], ["O", 0.1244, 0.1188, 0.3946], ["O", 0.924, 0.2169, 0.8357], ["O", 0.7045, 0.5627, 0.9588], ["Sr", 0.138, 0.2572, 0.637], ["O", 0.7915, 0.7943, 0.871], ["Sr", 0.8933, 0.1011, 0.7805], ["Sr", 0.8663, 0.75, 0.6241], ["Sr", 0.8801, 0.4246, 0.619], ["Sr", 0.5313, 0.9891, 0.8419], ["Sr", 0.5329, 0.9793, 0.9312], ["O", 0.9303, 0.2078, 0.944], ["O", 0.2748, 0.3763, 0.7799], ["O", 0.7369, 0.2134, 0.4178], ["O", 0.6564, 0.4204, 0.8147], ["O", 0.6598, 0.8501, 0.4866], ["O", 0.205, 0.0559, 0.6937], ["Sr", 0.0491, 0.2651, 0.8863], ["O", 0.3636, 0.9098, 0.6285], ["O", 0.3794, 0.5628, 0.6282], ["Sr", 0.8039, 0.7853, 0.53], ["O", 0.1175, 0.4566, 0.8556], ["O", 0.9595, 0.9126, 0.8071], ["Sr", 0.805, 0.515, 0.777], ["Sr", 0.7598, 0.8368, 0.8043], ["O", 0.8706, 0.3775, 0.3861], ["Sr", 0.8932, 0.9869, 0.8645], ["O", 0.7673, 0.9668, 0.9602], ["O", 0.0363, 0.2804, 0.4802], ["O", 0.2385, 0.6313, 0.5256], ["Sr", 0.8921, 0.0863, 0.6008], ["O", 0.9973, 0.7607, 0.5012], ["Sr", 0.0714, 0.2797, 0.5456], ["O", 0.6277, 0.0783, 0.6459], ["Sr", 0.1562, 0.5747, 0.6462], ["Sr", 0.0677, 0.3663, 0.7993], ["O", 0.4783, 0.0785, 0.5644], ["Sr", 0.5042, 0.4116, 0.7655], ["O", 0.2751, 0.9874, 0.5027], ["Sr", 0.7016, 0.5708, 0.6919], ["O", 0.2646, 0.2434, 0.8794], ["Sr", 0.6196, 0.2409, 0.5992], ["O", 0.0752, 0.7353, 0.6092], ["Sr", 0.2491, 0.2353, 0.7331], ["O", 0.6167, 0.1179, 0.9881], ["Sr", 0.4244, 0.4173, 0.6742], ["O", 0.3743, 0.898, 0.9818], ["Sr", 0.1458, 0.1076, 0.4618], ["Sr", 0.2508, 0.5786, 0.7522], ["O", 0.7887, 0.9072, 0.5832], ["O", 0.4802, 0.9048, 0.7185], ["Sr", 0.7435, 0.9864, 0.4397], ["O", 0.4791, 0.2342, 0.7156], ["Sr", 0.0504, 0.6343, 0.5548], ["O", 0.849, 0.3876, 0.9775], ["Sr", 0.4201, 0.0535, 0.6733], ["Sr", 0.4194, 0.7362, 0.668], ["Sr", 0.2127, 0.8791, 0.919], ["O", 0.1382, 0.6356, 0.9801], ["O", 0.3064, 0.4794, 0.9608], ["Sr", 0.5224, 0.7253, 0.7592], ["Sr", 0.6993, 0.2429, 0.6903], ["O", 0.5432, 0.7629, 0.9553], ["Sr", 0.778, 0.7575, 0.9337], ["O", 0.7715, 0.533, 0.4805], ["O", 0.5008, 0.2959, 0.9591], ["Sr", 0.4952, 0.5434, 0.942], ["O", 0.2558, 0.3427, 0.5219], ["Sr", 0.0602, 0.7254, 0.8226], ["O", 0.0898, 0.3779, 0.9438], ["Sr", 0.2728, 0.9174, 0.7488], ["Sr", 0.497, 0.99, 0.496], ["Sr", 0.1512, 0.8821, 0.6509], ["O", 0.3772, 0.0402, 0.795], ["O", 0.7746, 0.7829, 0.4155], ["O", 0.644, 0.4063, 0.6448], ["Sr", 0.4409, 0.2529, 0.5284], ["O", 0.4915, 0.469, 0.4229], ["Sr", 0.5192, 0.2458, 0.4283], ["Sr", 0.243, 0.0628, 0.8493], ["O", 0.4779, 0.5649, 0.7161], ["Sr", 0.8687, 0.369, 0.4519], ["O", 0.5372, 0.4096, 0.5622], ["O", 0.9816, 0.7977, 0.958], ["O", 0.1866, 0.7328, 0.423], ["Sr", 0.6332, 0.6577, 0.4546], ["O", 0.7687, 0.0731, 0.7258], ["O", 0.6983, 0.0566, 0.8073], ["O", 0.2065, 0.3862, 0.6854], ["Sr", 0.195, 0.4206, 0.4659], ["O", 0.5578, 0.7961, 0.8191], ["O", 0.1733, 0.7382, 0.8758], ["Sr", 0.9677, 0.7224, 0.4397], ["O", 0.7415, 0.7001, 0.7498], ["O", 0.6279, 0.6257, 0.3887], ["O", 0.8045, 0.5914, 0.5755], ["Sr", 0.7178, 0.2284, 0.9398], ["Sr", 0.9791, 0.0831, 0.6995], ["O", 0.9695, 0.9666, 0.4238], ["O", 0.7655, 0.4059, 0.7275], ["O", 0.5586, 0.1814, 0.4837], ["Sr", 0.3534, 0.7374, 0.8408], ["Sr", 0.2893, 0.2631, 0.9413], ["O", 0.1979, 0.7285, 0.6961], ["Sr", 0.9797, 0.396, 0.7096], ["O", 0.2811, 0.2616, 0.4247], ["O", 0.4353, 0.5746, 0.8001], ["O", 0.0983, 0.4308, 0.5949], ["Sr", 0.5885, 0.5673, 0.606], ["O", 0.036, 0.2245, 0.7479], ["Sr", 0.7159, 0.2371, 0.841], ["O", 0.6507, 0.1136, 0.8918], ["O", 0.0722, 0.0251, 0.8956], ["Sr", 0.9942, 0.0171, 0.9562], ["Sr", 0.1653, 0.5594, 0.9092], ["O", 0.9231, 0.5726, 0.6709], ["O", 0.5412, 0.0251, 0.4186], ["Sr", 0.279, 0.9964, 0.5704], ["Sr", 0.7341, 0.4364, 0.5358], ["O", 0.0169, 0.5449, 0.7631], ["Sr", 0.2072, 0.7896, 0.488], ["O", 0.9294, 0.8854, 0.6754]]}, "definitions": "The barrier for holes is the channel's valence edge less the insulator's, and that for electrons is the insulator's conduction edge less the channel's. By our own rule, the glass's valence edge passes over one filled level for every 20 anions, which in oxides usually puts it 0.2 to 0.7 eV under the highest, and with nitrogen can put it further. Its conduction edge passes over up to as many empty levels that are spread over fewer than ten atoms.", "run_times": ["r²SCAN and HSE06 on the channel's crystal in our DFT code (8 atoms): 44 s on 16 vCPUs (Intel Xeon).", "melt, quench and vibrations of the glass with PET-MAD, 6 runs (100 atoms): 852 to 1,405 s each on 4 vCPUs (AMD EPYC, Intel Xeon).", "r²SCAN relaxation of the glass in our DFT code, 6 runs (100 atoms): 129 to 1,080 s each on 16 vCPUs (AMD EPYC, Intel Xeon).", "levels of the glass in our DFT code, once with HSE06 and twice with dielectric-dependent PBE0, 6 runs (100 atoms): 289 to 394 s each on 16 vCPUs (AMD EPYC, Intel Xeon).", "melt and quench of the insulator on the channel with PET-MAD, 10 runs (226 atoms): 949 to 1,374 s each on 16 vCPUs (AMD EPYC).", "r²SCAN relaxation of the stack in our DFT code, 10 runs (226 atoms): 294 to 856 s each on 16 vCPUs (AMD EPYC, Intel Xeon)."]}